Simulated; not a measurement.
{"formula": "Ca8BiSb5", "space_group": "I-4", "property": "Bader charges", "method": {"name": "r²SCAN+rVV10, with Bader's analysis of the density", "program": "our DFT code", "known_error": "In our tests on over 100 crystals, our DFT code's and VASP's mean charges of an element differed by 0.01 e in the median, and by about 0.3 e at most, in perchlorates, where our DFT code's match a calculation with all the electrons."}, "notes": ["A Bader charge is not an oxidation state: in a salt it's usually smaller, and in an alloy it also counts how the atoms share the space.", "Our own script averages the atoms' charges, and gives any maximum of the density on a bond between two like atoms of a non-metal or metalloid to those atoms.", "Electrons between the atoms, as in an electride, count as an atom's unless the density has a maximum there.", "The values leave out spin–orbit coupling."], "caution": "The crystal's structure or ground state is in some doubt; see the notes after the results.", "structure": {"cell": {"a": 9.467, "c": 9.431}, "sites": [["Ca", "8g", 0.0745, 0.1783, 0.3048], ["Ca", "8g", 0.0752, 0.3284, 0.9499], ["Bi", "2a", 0, 0, 0], ["Sb", "2c", 0, 0.5, 0.25], ["Sb", "8g", 0.127, 0.2506, 0.6276]], "relaxed_in": "r²SCAN+rVV10", "starting_structure": "a calculated one from the Alexandria database"}, "values": {"mean_charges_e": {"Ca": 1.38, "Bi": -1.7, "Sb": -1.87}, "mean_basin_volumes_Å3": {"Ca": 15.4, "Bi": 50.9, "Sb": 49.7}}, "ground_state": {"method": "r²SCAN+rVV10", "program": "our DFT code", "energy_above_hull_meV_per_atom": 22, "magnetic_order": "none"}, "notes_on_the_results": {"notes": ["The remaining notes are on the crystal's structure and ground state.", "The ground state's Fermi level lies about 0.7 eV below a gap of about 1.3 eV, with 2 holes between them for every 14 atoms.", "Spin–orbit coupling takes the ground state's density of states at the Fermi level from 0.69 to 0.49 per eV per atom. So large a change may come from a sharp peak, and is then unreliable."]}, "run_times": {"this_property": ["Our DFT code, r²SCAN+rVV10 single point with Bader charges (14 atoms, 6×6×6 k-mesh): 19 s on 16 vCPUs (AMD EPYC)."]}}